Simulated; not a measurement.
{"formula": "V6GaSb", "space_group": "Pm-3", "property": "relaxed structure and formation energy", "method": {"name": "r²SCAN", "program": "dft", "known_error": "On magnetic metals in our tests, it missed measured formation enthalpies by 0.08 eV per atom and volumes by 2% on average. Its competing phases and elements may have used any of our builds. Put on one zero, their energies agreed within 0.13 meV per atom in nine of ten, but about one magnetic run in fifty ended in another state."}, "notes": ["A learned potential took the relaxation's first steps, and DFT finished it. No distortion of lower symmetry was looked for, except any that an order of spins or orbitals brings, so the crystal may be unstable against one.", "The values with spin–orbit coupling rest on a further run, with no atom moved and the spins started along c. All the others leave it out.", "The hull is built from a list of measured and predicted phases of these elements, in the same method. Most of those were relaxed by a learned potential and then loosely by DFT, which in a few left the potential's cell as it was.", "In our tests the cohesive energies of 22 transition metals missed by 0.4 eV per atom on average, and a compound carries its elements' errors in proportion.", "The states at the Fermi level are averaged over about 0.1 eV.", "The formation energy is relative to bcc V, α-Ga and rhombohedral Sb.", "Our list of phases has no other structure of this formula, so none was compared.", "The relaxed crystal is itself among the listed phases, one from the Materials Project.", "r²SCAN can give a metal moments that are too large, or that the real one lacks, and can choose the wrong order."], "caution": "Some of these results are doubtful; see the notes after them.", "values": {"formation_energy_eV_per_atom": -0.231, "energy_above_hull_meV_per_atom": 47, "cohesive_energy_eV_per_atom": 4.41, "band_gap_eV": 0.0, "states_at_fermi_level_per_eV_per_atom": 1.24, "unenhanced_sommerfeld_coefficient_mJ_per_K2_per_mol_of_atoms": 2.92, "density_g_per_cm3": 7.26, "volume_Å3_per_atom": 14.21, "magnetic_order": "ferrimagnetic", "kind_of_order_is_decided_in_this_method": true, "net_moment_μB_per_formula_unit": 1.21, "formation_energy_with_spin_orbit_eV_per_atom": -0.23, "band_gap_with_spin_orbit_eV": 0.0, "states_at_fermi_level_with_spin_orbit_per_eV_per_atom": 1.24, "dimensions_of_bonding": 3, "is_polar": false, "nearest_neighbours_Å": {"V–V": 2.34, "V–Ga": 2.69, "V–Sb": 2.73}, "neighbours": {"V": "10 V (1 at 2.34, 1 at 2.50 and 8 at 2.97 Å), 2 Ga at 2.69 Å and 2 Sb at 2.73 Å", "Ga": "12 V at 2.69 Å [distorted icosahedron]", "Sb": "12 V at 2.73 Å [icosahedron]"}, "lowest_mixture_of_other_formulas": [{"formula": "V3Ga", "space_group": "Fm-3m", "share_of_atoms": 0.5, "formation_energy_eV_per_atom": -0.278, "structure_is_from": "our own calculations"}, {"formula": "V3Sb", "space_group": "Pm-3n", "share_of_atoms": 0.5, "formation_energy_eV_per_atom": -0.278, "structure_is_from": "the Materials Project"}], "energy_above_that_mixture_meV_per_atom": 47}, "structure": {"cell": {"a": 4.845}, "sites": [["V", "6f", 0.2419, 0, 0.5], ["Ga", "1a", 0, 0, 0], ["Sb", "1b", 0.5, 0.5, 0.5]], "relaxed_in": "r²SCAN", "before_relaxation": {"source": "a calculated one from the Materials Project", "space_group": "Pm-3", "cell": {"a": 4.87}, "sites": [["V", "6f", 0.2437, 0, 0.5], ["Ga", "1a", 0, 0, 0], ["Sb", "1b", 0.5, 0.5, 0.5]]}}, "notes_on_the_results": {"notes": ["In its magnetic order, a distortion strains the crystal by up to 0.5% and shifts atoms by up to 0.02 Å, which is averaged out in the structure that is given."]}, "run_times": {"relaxation_and_ground_state": ["The learned potential PET-OMat, first guess at the structure, which DFT may not use (8 atoms): 8 s on 4 vCPUs (Intel Xeon).", "r²SCAN single point, 11 runs (8 atoms): from 7 s (432 k-points, light settings) to 71 s (432 k-points, spin-polarised, light settings) on 4 vCPUs (AMD EPYC), summing to 5.1 min.", "r²SCAN single point, 6 runs (spin-polarised): from 10 s (16 atoms, 6×6×6 k-mesh, light settings) to 37 s (16 atoms, 432 k-points) on 16 vCPUs (AMD EPYC), summing to 1.9 min.", "r²SCAN relaxation, 3 runs (spin-polarised): from 8 s (8 atoms, 432 k-points, 4 steps) to 61 s (16 atoms, 160 k-points, 8 steps) on 16 vCPUs (AMD EPYC), summing to 78 s.", "r²SCAN relaxation (8 atoms, 432 k-points, 4 steps): 16 s on 4 vCPUs (AMD EPYC).", "r²SCAN single point with band energies (16 atoms, 432 k-points, bands at 171 k-points, spin-polarised): 52 s on 16 vCPUs (AMD EPYC).", "r²SCAN single point with density of states (16 atoms, 90 k-points, 720-point k-mesh for the density of states, spin-polarised): 25 s on 16 vCPUs (AMD EPYC).", "r²SCAN+SOC single point with density of states (16 atoms, 90 k-points, 720-point k-mesh for the density of states): 1.9 min on 16 vCPUs (AMD EPYC).", "Together these used 2.1 vCPU-hours."]}}